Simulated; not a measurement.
{"series": "Si(CH3)3(OCH(CH2N(CH3)2)(CH3))* → Si(CH3)2(OCH(CH2N(CH3)2)(CH3))* + CH3*, on the clean faces of conductors", "what_changes": "the face", "about": "These values are gathered from the members' own records, and the series may have further members that aren't given here. A pair of members is compared in the methods that have both. The methods disagree on it if two put it in opposite orders, each by more than any stated margin, and it's otherwise too close to tell if one is within that margin. Signs are counted likewise. A percentage is null where the mean size is within the margin. Agreement between methods doesn't show that they're right.", "quantities": [{"quantity": "the reaction's energy, in eV", "methods_and_checks": ["Plane-wave PAW DFT. rev-vdW-DF2 made the structures and vibrations, from starts that learned potentials proposed, and r²SCAN+rVV10, optB88-vdW and RPBE are single points on those structures. optB88-vdW is close kin to rev-vdW-DF2, so their agreement shows little, and RPBE has no dispersion, so it binds large fragments too weakly. A star marks what is adsorbed. Each fragment is alone in its cell on a clean face, where a film that grows is crowded and rough. Energies are electronic, with no zero-point energy unless they say so. Against 9 binding energies of H, O and small molecules on Ru, Rh and Ir, derived from measurements, the mean absolute error was 0.33 eV (29% of the mean size) in rev-vdW-DF2, 0.49 (43%) in r²SCAN+rVV10, 0.33 (29%) in optB88-vdW and 0.29 (25%) in RPBE. In rev-vdW-DF2, all of them were too strong. RPBE's error is mostly that of NH₃ and two alkanes, which it binds too weakly or not at all. In rev-vdW-DF2, 7 differences between them of over 0.2 eV (0.61 on average) were 25% off, and 100% had the right sign. So rev-vdW-DF2 missed our pass mark (0.2 eV and 25%, with differences under 50% off and 85% right in sign). Trends between faces are barely tested. No measured case had a halogen, a precursor or a large ligand, or was on Mo or a compound."], "members": [{"member": "Cu(111)", "note": "Si(CH3)3(OCH(CH2N(CH3)2)(CH3))* is taken as it lands from the gas, with no full bond from its Si to the slab. A form with one may be much lower, and may be the one in which it lands on another face.", "rev-vdW-DF2": 0.41, "r²SCAN+rVV10": 0.08, "optB88-vdW": 0.54, "RPBE": 1.19}, {"member": "Ni(111)", "note": "Si(CH3)3(OCH(CH2N(CH3)2)(CH3))* is taken as it lands from the gas, with no full bond from its Si to the slab. A form with one may be much lower, and may be the one in which it lands on another face.", "rev-vdW-DF2": -0.49, "r²SCAN+rVV10": -0.67, "optB88-vdW": -0.32, "RPBE": 0.31}], "agreement": {"margin": 0.05, "all methods but RPBE": {"on_each_member's_sign": {"agree": 2, "disagree": 0}, "on_each_pair's_order": {"agree": 1, "disagree": 0}}, "all methods": {"on_each_member's_sign": {"agree": 1, "disagree": 1}, "on_each_pair's_order": {"agree": 1, "disagree": 0}}, "r²SCAN+rVV10 against rev-vdW-DF2": {"on_each_member's_sign": {"agree": 2, "disagree": 0}, "on_each_pair's_order": {"agree": 1, "disagree": 0}, "mean_difference": -0.255, "mean_absolute_difference_as_percent_of_the_mean_size": 56.7, "mean_absolute_difference_in_changes_between_members_as_percent_of_their_mean_size": 16.7}, "optB88-vdW against rev-vdW-DF2": {"on_each_member's_sign": {"agree": 2, "disagree": 0}, "on_each_pair's_order": {"agree": 1, "disagree": 0}, "mean_difference": 0.15, "mean_absolute_difference_as_percent_of_the_mean_size": 33.3, "mean_absolute_difference_in_changes_between_members_as_percent_of_their_mean_size": 4.4}, "RPBE against rev-vdW-DF2": {"on_each_member's_sign": {"agree": 1, "disagree": 1}, "on_each_pair's_order": {"agree": 1, "disagree": 0}, "mean_difference": 0.79, "mean_absolute_difference_as_percent_of_the_mean_size": 175.6, "mean_absolute_difference_in_changes_between_members_as_percent_of_their_mean_size": 2.2}}}, {"quantity": "the barrier, as the rise from the reactants to the highest of them, the top and the products, in eV", "methods_and_checks": ["Plane-wave PAW DFT. rev-vdW-DF2 made the structures and vibrations, from starts that learned potentials proposed, and r²SCAN+rVV10, optB88-vdW and RPBE are single points on those structures. optB88-vdW is close kin to rev-vdW-DF2, so their agreement shows little, and RPBE has no dispersion, so it binds large fragments too weakly. A star marks what is adsorbed. Each fragment is alone in its cell on a clean face, where a film that grows is crowded and rough. Energies are electronic, with no zero-point energy unless they say so. Against 15 barriers of small molecules on Ru, Rh, Ir and NiAl, derived from measurements (three are those of functionals that match molecular beams, one of them RPBE), the mean absolute error was 0.41 eV (46% of the mean size) in rev-vdW-DF2, 0.50 (55%) in r²SCAN+rVV10, 0.35 (39%) in optB88-vdW and 0.16 (18%) in RPBE. On average rev-vdW-DF2 put the 7 from the gas 0.56 eV (77%) too low, the 5 splittings on the surface 0.29 eV (31%) too low and the 3 recombinations 0.28 eV (22%) too high. In rev-vdW-DF2, 29 differences between them of over 0.2 eV (0.87 on average) were 58% off, and 86% had the right sign. So rev-vdW-DF2 missed our pass mark (0.2 eV and 25%, with differences under 50% off and 85% right in sign). RPBE met it. Trends between faces are barely tested. No measured case had a halogen, a precursor or a large ligand, or was on Mo or a silicide."], "members": [{"member": "Cu(111)", "note": "Si(CH3)3(OCH(CH2N(CH3)2)(CH3))* is taken as it lands from the gas, with no full bond from its Si to the slab. A form with one may be much lower, and may be the one in which it lands on another face.", "rev-vdW-DF2": 1.75, "r²SCAN+rVV10": 1.57, "optB88-vdW": 1.86, "RPBE": 2.61}, {"member": "Ni(111)", "note": "Si(CH3)3(OCH(CH2N(CH3)2)(CH3))* is taken as it lands from the gas, with no full bond from its Si to the slab. A form with one may be much lower, and may be the one in which it lands on another face.", "rev-vdW-DF2": 1.77, "r²SCAN+rVV10": 1.82, "optB88-vdW": 1.87, "RPBE": 2.24}], "agreement": {"margin": 0.05, "all methods but RPBE": {"on_each_member's_sign": {"agree": 2, "disagree": 0}, "on_each_pair's_order": {"agree": 0, "disagree": 0, "too_close_to_tell": 1}}, "all methods": {"on_each_member's_sign": {"agree": 2, "disagree": 0}, "on_each_pair's_order": {"agree": 0, "disagree": 1}}, "r²SCAN+rVV10 against rev-vdW-DF2": {"on_each_member's_sign": {"agree": 2, "disagree": 0}, "on_each_pair's_order": {"agree": 0, "disagree": 0, "too_close_to_tell": 1}, "mean_difference": -0.065, "mean_absolute_difference_as_percent_of_the_mean_size": 6.5, "mean_absolute_difference_in_changes_between_members_as_percent_of_their_mean_size": null}, "optB88-vdW against rev-vdW-DF2": {"on_each_member's_sign": {"agree": 2, "disagree": 0}, "on_each_pair's_order": {"agree": 0, "disagree": 0, "too_close_to_tell": 1}, "mean_difference": 0.105, "mean_absolute_difference_as_percent_of_the_mean_size": 6.0, "mean_absolute_difference_in_changes_between_members_as_percent_of_their_mean_size": null}, "RPBE against rev-vdW-DF2": {"on_each_member's_sign": {"agree": 2, "disagree": 0}, "on_each_pair's_order": {"agree": 0, "disagree": 0, "too_close_to_tell": 1}, "mean_difference": 0.665, "mean_absolute_difference_as_percent_of_the_mean_size": 37.8, "mean_absolute_difference_in_changes_between_members_as_percent_of_their_mean_size": null}}}]}